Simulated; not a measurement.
{"formula": "Y4Cu3In", "space_group": "Pmm2", "property": "electric field gradients and quadrupole couplings", "method": {"name": "r²SCAN", "program": "dft", "known_error": "In our tests on 74 crystals, none a known magnet or with a U, 83 quadrupole couplings lay typically 10% from the measured ones, but small ones can be far off, and in four salts with nearly degenerate d orbitals Fe's Mössbauer splittings were mostly 1.6 to 3 times too large."}, "notes": ["The gradients are for atoms at rest. Vzz is the tensor's principal value of largest size. A coupling is the size of eQVzz/h, for the isotope's tabulated quadrupole moment Q (Stone, IAEA, INDC(NDS)-0833, 2021). A site's number counts its element's sites in the structure's order.", "Spin–orbit coupling is left out, which can move the gradients at and beside In. In our tests it moved some heavy elements' by next to nothing, and Bi's in Bi₂Se₃ by over half.", "The gradients are those of the magnetic state, whose order, uneven filling of the orbitals or slight distortion can give a site a gradient or an asymmetry that the structure's symmetry forbids. Where it makes a site's atoms differ, the largest is given. An NQR line leaves out the hyperfine field of that order, which would split it."], "caution": "Some of these results are doubtful; see the notes after them.", "structure": {"cell": {"a": 3.801, "b": 4.522, "c": 10.79}, "sites": [["Y", "1a", 0, 0, 0], ["Y", "1b", 0, 0.5, 0.322], ["Y", "1c", 0.5, 0, 0.5229], ["Y", "1d", 0.5, 0.5, 0.7857], ["Cu", "1a", 0, 0, 0.722], ["Cu", "1b", 0, 0.5, 0.5914], ["Cu", "1c", 0.5, 0, 0.2386], ["In", "1d", 0.5, 0.5, 0.089]], "relaxed_in": "r²SCAN", "starting_structure": "a guess, made by putting other elements into a known structure and scaling its cell"}, "values": {"sites": {"Y1": {"Vzz_1e21_V_per_m2": -3.18, "asymmetry": 0.97}, "Y2": {"Vzz_1e21_V_per_m2": -1.68, "asymmetry": 0.09}, "Y3": {"Vzz_1e21_V_per_m2": 2.05, "asymmetry": 0.99}, "Y4": {"Vzz_1e21_V_per_m2": 1.96, "asymmetry": 0.24}, "Cu1": {"Vzz_1e21_V_per_m2": -5.4, "asymmetry": 0.3, "Vzz_axis": "along b", "isotope": "63Cu", "quadrupole_coupling_size_MHz": 28.7, "highest_NQR_line_MHz": 14.6}, "Cu2": {"Vzz_1e21_V_per_m2": -5.88, "asymmetry": 0.26, "Vzz_axis": "along b", "isotope": "63Cu", "quadrupole_coupling_size_MHz": 31.3, "highest_NQR_line_MHz": 15.8}, "Cu3": {"Vzz_1e21_V_per_m2": 4.57, "asymmetry": 0.35, "Vzz_axis": "along a", "isotope": "63Cu", "quadrupole_coupling_size_MHz": 24.3, "highest_NQR_line_MHz": 12.4}, "In": {"Vzz_1e21_V_per_m2": 13.6, "asymmetry": 0.02, "isotope": "115In", "quadrupole_coupling_size_MHz": 254, "highest_NQR_line_MHz": 42.3}}}, "ground_state": {"method": "r²SCAN", "program": "dft", "energy_above_hull_meV_per_atom": 67, "magnetic_order": "ferromagnetic", "kind_of_order_is_decided_in_this_method": false}, "notes_on_the_results": {"notes": ["By Löwdin's projections, Cu1's d orbitals hold 9.70 electrons, and dxy + dx²−y² − (dxz + dyz)/2 − dz² is 0.00, with z along the axis of Vzz; Cu2's d orbitals hold 9.69 electrons, and dxy + dx²−y² − (dxz + dyz)/2 − dz² is −0.01, with z along the axis of Vzz; Cu3's d orbitals hold 9.71 electrons, and dxy + dx²−y² − (dxz + dyz)/2 − dz² is −0.03, with z along the axis of Vzz. These counts move charge from anions to cations, so they compare only between sites with like neighbours, and to about 0.03 electron. A positive imbalance makes Vzz more positive, but uneven p orbitals, which aren't counted, often outweigh it.", "At Y1, Y2, Y3, Y4 and In, a coarser mesh of k-points may change the gradient by up to a quarter, or by 0.04 × 10²¹ V/m² where it is small.", "Where the asymmetry is near 1, Vzz's sign and axis say little.", "The remaining notes are on the crystal's structure and ground state.", "The magnetic order is undecided, since a rougher run with opposed spins, which are slight within the atomic spheres, ended near or below parallel spins and wasn't followed up. DFT often gives a metal weak moments that the real one lacks, so this one's may not be real."]}, "run_times": {"this_property": ["r²SCAN single point with electric field gradients, 2 runs (8 atoms, spin-polarised): 2.5 min (960 k-points) and 4.6 min (2,184 k-points) on 16 vCPUs (AMD EPYC).", "r²SCAN single point (8 atoms, 480 k-points, spin-polarised): 81 s on 16 vCPUs (AMD EPYC).", "Together these used 2.2 vCPU-hours."]}}